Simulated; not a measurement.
{"property": "adsorption energy", "adsorbate": "AlMe3", "adsorbate_name": "trimethylaluminium", "adsorbate_formula": "C3H9Al", "surface": "amorphous SiO₂ with 4.1 OH per nm²", "series": ["Adsorption of the methylaluminium chlorides on amorphous SiO₂ with 4.1 OH per nm², changing the number of Cl", "Adsorption of compounds of Al on amorphous SiO₂ with 4.1 OH per nm², changing the ligands", "Adsorption of the compounds MMe3 on amorphous SiO₂ with 4.1 OH per nm², changing the central atom M", "Adsorption of AlMe3 on hydroxylated amorphous oxides, changing the oxide", "Adsorption of AlMe3 on hydroxylated SiO₂, changing its form and face", "Adsorption of AlMe3 on the metals, nitrides and oxides that meet in selective deposition, changing the surface", "Adsorption of AlMe3 on amorphous SiO₂, changing how the surface is ended"], "definition": "The energy of the slab with one adsorbate, less those of the relaxed clean slab and the free adsorbate, so that a negative one means binding. It has no zero-point, thermal or spin–orbit term.", "method": "Plane-wave PAW DFT, with a dipole correction and Gaussian smearing of 0.01 eV, extrapolated to none. r²SCAN+rVV10 relaxed the slabs at a cutoff of 570 eV with the Γ point. rev-vdW-DF2, RPBE-D3, HSE06-D3 and ωB97M-V are self-consistent single points on those structures, at 510 eV (570 for ωB97M-V). D3 is the dftd3 library's, with zero damping for RPBE and Becke–Johnson damping for HSE06. The free adsorbate is in a box, at Γ, relaxed from a conformer that the learned potential OrbMol chose. The DFT code's cutoffs are the middle of a smooth edge, and its single points have its search for lower electronic states. The slab's runs have no spin, and that with the adsorbate was tested for a magnetic state.", "slab": "The slab was cut from a glass that the learned potential PET-MAD-S 1.6 quenched from the melt, and that r²SCAN+rVV10 relaxed to zero stress. Its lower part is held, and the cut bonds there are capped with H or OH. That potential chose which silanols to condense, and annealed the top, and r²SCAN+rVV10 then chose among several forms. Its cell has 60 O, 29 Si and 12 H, and one adsorbate on one side, which is 0.69 per nm².", "search": "The learned potential PET-MAD with D3 and another learned potential proposed poses from 240 starts and 48 further moves. DFT took a few steps in 12 trials, and went on to relax 6. The search was for the whole molecule, and didn't look for its reactions, whose products may lie much lower. Starts were put in contact, so a barrier may lie between the gas and a structure here.", "known_errors": "Against 14 measured energies of small molecules on hydroxylated silica, r²SCAN+rVV10 failed our check. It missed them by 0.51 eV on average (95% of their mean), mostly binding too strongly, and changes between like cases by 0.30 eV (326%). The other methods' errors in the energies were 83% in rev-vdW-DF2, 78% in RPBE-D3, 101% in HSE06-D3 and 93% in ωB97M-V. All but one of those cases set a powder against the best site of a small patch of glass, which has deep hollows and strained Si. They leave out additions across a Si–O bond, by a rule made after the first results. On quartz, the one crystal, r²SCAN+rVV10's error was 5%. None of those adsorbates had Al. In 76 adsorptions of molecules on silicon and, less often, its oxide and nitride, mostly weak ones, the mean differences from our values corrected to CCSD(T) were 8% (0.05 eV) for r²SCAN+rVV10, 10% for rev-vdW-DF2, 12% for ωB97M-V, 15% for RPBE-D3 and 17% for HSE06-D3. In 70 random cases, two searches that were at least as thorough as this one differed by over 0.05 eV in five (by up to 1.2 eV, or about 50%), and in a sixth only one of them found a minimum with the molecule whole. So a lower structure is missed in a few per cent or more. In 25 cases, 1.3 to 2 times the area moved the energy by 0.02 eV on average (1%), and 0.19 at most. In 27 cases on nine crystalline faces, a slab half as thick again moved it by 0.01 eV on average (1%) and 0.08 at most, but on rutile TiO₂(110) the thickness moved it by up to 0.3 eV (12%). ", "notes": ["This is one patch of 1.5 nm² of one glass, whose sites differ from each other and from other patches'. It has strained small rings, and hollows about 5 Å deep.", "The energies count from a single molecule, but its vapour can be largely dimers or larger clusters, from which it would bind less strongly.", "The energies here count from a higher, metastable form."], "adsorption_energy_eV": {"r²SCAN+rVV10": -1.15, "rev-vdW-DF2": -0.95, "RPBE-D3": -0.88, "HSE06-D3": -1.1, "ωB97M-V": -1.09}, "agreement": "The 5 functionals agree on the sign. They span 0.27 eV, or 23% of r²SCAN+rVV10's value.", "the_same_from_half_of_Al2Me6_eV": {"r²SCAN+rVV10": -0.59, "rev-vdW-DF2": -0.51, "RPBE-D3": -0.47, "HSE06-D3": -0.58, "ωB97M-V": -0.6}, "lower_product_from_another_start": {"about": "So in r²SCAN+rVV10 the whole adsorbate is at best metastable. The barrier to this wasn't calculated and may be high, and other products may lie lower.", "binding": "It is split into C2H6Al (bonded to the surface's O) and CH3 (bonded to the surface's Si). Within the adsorbate 1 Al–C bond opened. Within the slab 1 Si–O bond opened.", "energy_from_the_same_zero_eV": {"r²SCAN+rVV10": -2.37, "rev-vdW-DF2": -2.14, "RPBE-D3": -2.1, "HSE06-D3": -2.35, "ωB97M-V": -2.38}}, "log10_of_the_desorption_rate_per_s": {"about": "Only an estimate, which takes the binding energy for the barrier. Its prefactor of 1e16 per second is assumed, and could be off by two or three powers of ten. Each 0.1 eV of error in the energy is about another, and r²SCAN+rVV10 mostly binds too strongly, so the true rate is probably higher, and may lie outside the range. A reaction may come first.", "150 °C": {"r²SCAN+rVV10": 2, "range_over_the_functionals": [2, 6]}, "300 °C": {"r²SCAN+rVV10": 6, "range_over_the_functionals": [6, 8]}}, "in_r²SCAN+rVV10": {"geometry": {"about": "A bond here is a distance within 0.4 Å of the sum of two covalent radii, or 0.3 Å with H.", "binding": "Its Al is bonded to 1 O of the surface.", "bonds_to_the_surface": {"adsorbate Al (which had bonds to 3 C) to surface O (which had bonds to 1 H and 1 Si)": {"ang": [1.99], "bond_index_ICOBI": [0.34]}}, "height_of_its_lowest_C_over_the_outermost_O_ang": 1.67, "its_most_changed_bonds_free_and_adsorbed_ang": {"Al–C": [[1.953, 2.005], [1.953, 1.968], [1.953, 1.96]]}, "angles_free_and_adsorbed_deg": {"at its bonded Al": [[120.0, 120.0, 120.0], [114.9, 115.1, 120.1]]}, "largest_move_in_the_slab_but_for_H_ang": {"O": 0.26}, "shortest_distance_to_its_periodic_images_ang": 7.43}, "parts_of_the_energy_eV": {"straining_the_slab": 0.16, "straining_the_adsorbate": 0.25, "joining_the_two_in_those_shapes": -1.56}, "rVV10's_term_within_the_whole_eV": -0.23, "bader_charges_e": {"net_on_the_adsorbate's_atoms": 0.03, "at_its_closest_bonds_before_and_after": {"adsorbate Al (which had bonds to 3 C)": [2.35, 2.41], "surface O (which had bonds to 1 H and 1 Si)": [-1.49, -1.57]}}, "dipole_of_the_free_adsorbate_debye": 0.0, "shift_of_the_vacuum_level_on_adsorption_eV": 0.5, "other_relaxed_structures": [{"binding": "Its Al is bonded to 1 O of the surface.", "closest_bonds": ["adsorbate Al (which had bonds to 3 C) to surface O (which had bonds to 1 H and 1 Si), 2.03 Å"], "energy_from_the_same_zero_eV": -1.12}], "structure": {"about": "In Å, from the slab's nearest atom, with z along the outward normal.", "cell_ang": [[12.048, 0.0, 0.0], [-0.184, 12.041, 0.0], [0.0, 0.0, 32.0]], "adsorbate": ["Al -3.08 1.04 1.46", "C -1.15 1.56 1.30", "H -0.92 2.51 1.80", "H -0.82 1.69 0.26", "H -0.49 0.82 1.77", "C -3.41 -0.90 1.53", "H -3.18 -1.28 2.53", "H -2.80 -1.50 0.84", "H -4.46 -1.16 1.34", "C -4.17 2.26 2.53", "H -3.89 2.25 3.59", "H -4.08 3.30 2.20", "H -5.24 2.01 2.50"], "nearest_atoms_of_the_slab": ["H 0.00 0.00 0.00", "O -3.69 1.48 -0.38", "H -1.80 3.63 -0.50", "H -3.45 2.44 -0.59", "H 0.78 3.73 -0.09", "O 0.05 4.03 -0.63", "O 0.21 -0.63 -0.70", "O -2.27 -0.38 -1.69", "O -4.81 -0.60 -1.56", "O -2.69 3.75 -0.90", "O -3.72 -3.11 -1.62", "H -2.83 -2.95 -1.93", "Si -3.64 0.50 -1.68", "Si -0.71 -0.68 -2.01", "O -0.31 0.47 -3.08", "Si -4.90 -2.11 -2.11", "O -6.29 -2.69 -1.55"]}}, "orbital_levels_from_the_vacuum_eV": {"about": "A thin slab's edges differ from a thick crystal's, and may be those of either face. An empty level within 1.2 eV of the vacuum is left out.", "r²SCAN+rVV10": {"clean_slab_over_the_whole_zone": {"highest_filled": -8.15, "lowest_empty": -1.94}, "free_adsorbate": {"highest_filled": -6.51}, "with_the_adsorbate_on_the_mesh": {"highest_filled": -6.22, "lowest_empty": -2.39, "shares_of_those_on_the_adsorbate": [0.98, 0.02]}}, "HSE06": {"clean_slab_over_the_whole_zone": {"highest_filled": -9.09, "lowest_empty": -1.75}, "free_adsorbate": {"highest_filled": -7.15}, "with_the_adsorbate_on_the_mesh": {"highest_filled": -6.85, "lowest_empty": -2.18, "shares_of_those_on_the_adsorbate": [0.98, 0.02]}}}, "runs_below": "They are those on the slab with its adsorbate, and any that ran out of memory. The references' had like inputs, and are left out with their warnings. The first steps were stopped after six on purpose, which the DFT code can call a failure.", "run_times": ["relaxations with a learned potential, and not DFT (114 atoms): 21 s on one shared H100.", "search for poses with the learned potential PET-MAD-S 1.6.0 and D3 (114 atoms): 1,227 s on 16 vCPUs (AMD EPYC).", "r²SCAN+rVV10 first steps from several poses in the DFT code, 4 runs (114 atoms): 164 to 393 s each on 8 vCPUs (AMD EPYC).", "r²SCAN+rVV10 relaxation, 5 runs (114 atoms): 48 to 299 s each on 8 vCPUs (AMD EPYC).", "r²SCAN+rVV10 single point, 3 runs (114 atoms): 135 to 229 s each on 8 vCPUs (AMD EPYC).", "rev-vdW-DF2 and RPBE single points, 2 runs (114 atoms): 47 to 48 s each on 8 vCPUs (AMD EPYC).", "HSE06 single point, 2 runs (114 atoms): 13 to 21 s each on one H200.", "ωB97M-V single point, 2 runs (114 atoms): 18 to 23 s each on one H200.", "run in the DFT code that needed more memory: 50 s on 8 vCPUs (AMD EPYC)."]}